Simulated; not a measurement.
{"formula": "Mg4HfPd15", "space_group": "P4/mmm", "property": "Bader charges", "method": {"name": "r²SCAN, with Bader's analysis of the density", "program": "our DFT code", "known_error": "In our tests on over 100 crystals, our DFT code's and VASP's mean charges of an element differed by 0.01 e in the median, and by about 0.3 e at most, in perchlorates, where our DFT code's match a calculation with all the electrons."}, "notes": ["A Bader charge is not an oxidation state: in a salt it's usually smaller, and in an alloy it also counts how the atoms share the space.", "Our own script averages the atoms' charges, and gives any maximum of the density on a bond between two like atoms of a non-metal or metalloid to those atoms.", "Electrons between the atoms, as in an electride, count as an atom's unless the density has a maximum there.", "The values leave out spin–orbit coupling."], "values": {"mean_charges_e": {"Mg": 1.62, "Hf": 1.86, "Pd": -0.56}, "mean_basin_volumes_Å3": {"Mg": 5.4, "Hf": 12.2, "Pd": 18.2}}, "structure": {"cell": {"a": 3.955, "c": 19.613}, "sites": [["Mg", "2g", 0, 0, 0.2022], ["Mg", "2g", 0, 0, 0.4001], ["Hf", "1a", 0, 0, 0], ["Pd", "1c", 0.5, 0.5, 0], ["Pd", "2e", 0, 0.5, 0.5], ["Pd", "2h", 0.5, 0.5, 0.2015], ["Pd", "2h", 0.5, 0.5, 0.4012], ["Pd", "4i", 0, 0.5, 0.1005], ["Pd", "4i", 0, 0.5, 0.3014]], "relaxed_in": "r²SCAN", "starting_structure": "a calculated one from the Alexandria database"}, "ground_state": {"method": "r²SCAN", "program": "our DFT code", "energy_above_hull_meV_per_atom": 9, "magnetic_order": "none"}, "run_times": {"this_property": ["Our DFT code, r²SCAN single point with Bader charges (20 atoms, 864 k-points): 38 s on 16 vCPUs (AMD EPYC)."]}}